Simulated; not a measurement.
{"material": "Sb(0001) on ZrC(001) (rock salt structure)", "family": "metal films on conducting carbides and nitrides", "design": {"metal": "Sb(0001)", "substrate": "ZrC(001)"}, "interface": "Sb(0001) on ZrC(001) (rock salt structure)", "metal_structure": "α-arsenic", "model": "A clean film on a clean face, at 0 K. It is strained to a common cell with at least six of its atoms to a layer, and never to a smaller one or a multiple of that, even where the two lattices match, so it usually meets the face at many different sites. The work of adhesion is the work to part them, or twice the metal's surface energy if that is less. The contact angle follows from it by the Young–Dupré equation.", "method": "r²SCAN+rVV10 with PAW at 450 eV, in the DFT code. The learned potential PET-MAD searched for the face's reconstruction and the film's placing, and DFT relaxed the lowest that it found, with the ceramic's lower half held and the film's outer layers rigid. There is no dipole correction. Each material's crystal and surface energy, and an insulator's band edges, were calculated once beforehand, and aren't among this design's timed runs.", "check_against_measurements": {"summary": "The work of adhesion was compared with published wetting, mostly read at second hand (Samsonov 1980, Xiao 1996, Nicholas 1998, Frage 2002, and others). Nearly all is of liquid drops, whose works were divided by 0.78, the median ratio of the liquids' measured tensions to the calculated surface energies. Only six pairs on these crystals were scored, too few for a verdict. Changes between Ag, Cu, Co and Ni on TiN were 0.89 J/m² off, against 1.68 for predicting none. The one change of substrate was 2.7 J/m² off, against a single doubtful angle for Co on ZrN, so the least change is supported only for a change of metal. On TiN and TiC, Ag, Cu, Co and Sn came out 0.5 to 1.2 J/m² too high. Pairs that reacted in the laboratory or were disputed were left out, though some are allowed here, such as Co on TiC. The angle was not scored, and the height is unchecked. Those six are all on the rock salt structure. Two that were found later, Cu on Mo₂C and Ag on Ti₂SnC, were missed by 0.1 and 0.2 J/m². The second was calculated to wet fully, so its value is just twice silver's surface energy. The other structures are unchecked, as are films of Sb, Bi and compounds.", "properties": {"work of adhesion": {"bar": "missed, with an error in a change of 1.30 J/m² where at most 0.45 was allowed, on 4 independent changes where 8 were needed", "least_change_taken_as_resolved": "1.5 J/m²"}}}, "work_of_adhesion_J_per_m2": 0.6, "work_to_part_J_per_m2": 0.71, "work_to_part_before_sides_relax_J_per_m2": 0.92, "work_to_part_by_PET_MAD_J_per_m2": 0.55, "given_back_as_sides_relax_J_per_m2": {"film": 0.16, "ceramic": 0.04}, "contact_angle_degrees": 0, "metal_surface_energy_J_per_m2": 0.3, "ceramic_surface_energy_mean_of_both_faces_J_per_m2": 2.0, "first_layer_above_highest_ceramic_atom_angstrom": 2.71, "first_layer_to_nearest_ceramic_atom": {"Sb–Zr": {"least_angstrom": 3.04, "mean_angstrom": 3.13, "film_atoms": 8, "film_atoms_near_the_least": 8, "near_means_within_angstrom": 0.35}, "Sb–C": {"least_angstrom": 2.22, "mean_angstrom": 3.13, "film_atoms": 8, "film_atoms_near_the_least": 2, "near_means_within_angstrom": 0.35}}, "in_the_top_angstrom_of_a_cell_of_the_bare_face": "1 C and 1 Zr", "area_angstrom2": 132.7, "film_principal_strains": [0.0595, -0.0348], "angle_as_laid_between_film_shortest_in_plane_bond_and_face_shortest_repeat_degrees": 5.7, "k_mesh": [4, 2, 1], "crystals": ["Sb is indexed in R-3m, with a = 4.328 Å, c = 11.344 Å, as DFT relaxed it. It started from the Crystallography Open Database's entry 9009655, which PET-MAD relaxed first."], "structure_relaxed_by_PET_MAD": {"cell_angstrom": [[3.326, 6.651, 0.0], [-16.628, 6.651, 0.0], [0.0, 0.0, 30.032]], "elements": ["Zr", "Zr", "Zr", "Zr", "Zr", "Zr", "Zr", "Zr", "Zr", "Zr", "Zr", "Zr", "C", "C", "C", "C", "C", "C", "C", "C", "C", "C", "C", "C", "Zr", "Zr", "Zr", "Zr", "Zr", "Zr", "Zr", "Zr", "Zr", "Zr", "Zr", "Zr", "C", "C", "C", "C", "C", "C", "C", "C", "C", "C", "C", "C", "Zr", "Zr", "Zr", "Zr", "Zr", "Zr", "Zr", "Zr", "Zr", "Zr", "Zr", "Zr", "C", "C", "C", "C", "C", "C", "C", "C", "C", "C", "C", "C", "Zr", "Zr", "Zr", "Zr", "Zr", "Zr", "Zr", "Zr", "Zr", "Zr", "Zr", "Zr", "C", "C", "C", "C", "C", "C", "C", "C", "C", "C", "C", "C", "Sb", "Sb", "Sb", "Sb", "Sb", "Sb", "Sb", "Sb", "Sb", "Sb", "Sb", "Sb", "Sb", "Sb", "Sb", "Sb", "Sb", "Sb", "Sb", "Sb", "Sb", "Sb", "Sb", "Sb", "Sb", "Sb", "Sb", "Sb", "Sb", "Sb", "Sb", "Sb", "Sb", "Sb", "Sb", "Sb", "Sb", "Sb", "Sb", "Sb", "Sb", "Sb", "Sb", "Sb", "Sb", "Sb", "Sb", "Sb"], "positions_angstrom": [[-11.639, 8.314, 5.564], [-11.639, 11.639, 5.564], [-8.314, 8.314, 5.564], [-11.639, 4.988, 5.564], [-4.988, 4.988, 5.564], [-4.988, 8.314, 5.564], [-8.314, 4.988, 5.564], [-1.663, 4.988, 5.564], [-1.663, 8.314, 5.564], [-14.965, 8.314, 5.564], [1.663, 4.988, 5.564], [-1.663, 1.663, 5.564], [-13.302, 6.65, 5.5], [-13.302, 9.976, 5.5], [-9.976, 6.65, 5.5], [-9.976, 9.976, 5.5], [-6.651, 3.324, 5.5], [-6.651, 6.65, 5.5], [-6.651, 9.976, 5.5], [-3.325, 3.324, 5.5], [-3.325, 6.65, 5.5], [-13.302, 13.301, 5.5], [0.0, 3.324, 5.5], [0.0, 6.65, 5.5], [-13.302, 6.651, 7.834], [-13.302, 9.977, 7.834], [-9.977, 6.651, 7.834], [-9.977, 9.977, 7.834], [-6.651, 3.326, 7.834], [-6.651, 6.651, 7.834], [-6.651, 9.977, 7.834], [-3.326, 3.326, 7.834], [-3.326, 6.651, 7.834], [0.0, 0.0, 7.834], [-0.0, 3.326, 7.834], [-0.0, 6.651, 7.834], [-11.639, 8.314, 7.834], [-11.639, 11.639, 7.834], [-8.314, 8.314, 7.834], [-11.639, 4.988, 7.834], [-4.988, 4.988, 7.834], [-4.988, 8.314, 7.834], [-8.314, 4.988, 7.834], [-1.663, 4.988, 7.834], [-1.663, 8.314, 7.834], [-14.965, 8.314, 7.834], [1.663, 4.988, 7.834], [-1.663, 1.663, 7.834], [-11.625, 8.306, 10.165], [-11.629, 11.636, 10.164], [-8.312, 8.31, 10.165], [-11.626, 4.974, 10.16], [-4.987, 4.994, 10.166], [-4.987, 8.317, 10.173], [-8.315, 4.985, 10.171], [-1.67, 4.999, 10.167], [-1.671, 8.326, 10.162], [-14.96, 8.315, 10.172], [1.655, 4.987, 10.182], [-1.667, 1.668, 10.172], [-13.306, 6.649, 10.209], [-13.316, 9.97, 10.234], [-9.976, 6.643, 10.188], [-9.975, 9.968, 10.186], [-6.65, 3.328, 10.21], [-6.65, 6.647, 10.211], [-6.65, 9.968, 10.2], [-3.322, 3.33, 10.184], [-3.321, 6.656, 10.193], [0.002, 0.0, 10.227], [0.015, 3.326, 10.247], [0.008, 6.649, 10.212], [-13.236, 6.591, 12.444], [-13.215, 9.977, 12.469], [-9.962, 6.639, 12.481], [-9.956, 9.953, 12.472], [-6.653, 3.333, 12.486], [-6.651, 6.647, 12.468], [-6.647, 9.962, 12.488], [-3.345, 3.348, 12.469], [-3.337, 6.66, 12.485], [-13.29, 13.297, 12.476], [-0.083, 3.336, 12.5], [-0.048, 6.716, 12.465], [-11.646, 8.307, 12.481], [-11.647, 11.647, 12.47], [-8.329, 8.294, 12.49], [-11.644, 4.969, 12.488], [-4.966, 5.002, 12.482], [-4.982, 8.311, 12.493], [-8.327, 4.983, 12.493], [-1.656, 5.001, 12.493], [-1.652, 8.341, 12.487], [-14.976, 8.306, 12.624], [1.683, 4.967, 12.607], [-1.65, 1.664, 12.487], [-15.276, 12.017, 14.81], [-11.445, 14.805, 14.828], [-19.46, 13.889, 15.521], [-15.945, 16.343, 15.433], [-23.387, 15.687, 15.51], [-19.7, 18.08, 15.474], [-27.364, 17.217, 15.41], [-23.792, 19.796, 15.53], [-13.246, 16.535, 16.459], [-12.668, 12.524, 16.258], [-17.241, 18.353, 17.07], [-16.91, 14.063, 16.887], [-21.223, 20.068, 16.946], [-20.903, 15.906, 17.023], [-25.146, 21.79, 17.015], [-24.909, 17.606, 17.041], [-14.25, 14.478, 19.241], [-13.834, 10.322, 19.241], [-18.407, 16.141, 19.241], [-17.991, 11.984, 19.241], [-22.564, 17.804, 19.241], [-22.148, 13.647, 19.241], [-26.72, 19.467, 19.241], [-26.305, 15.31, 19.241], [-15.358, 12.261, 20.751], [-11.617, 14.756, 20.751], [-19.515, 13.924, 20.751], [-15.774, 16.418, 20.751], [-23.672, 15.587, 20.751], [-19.931, 18.081, 20.751], [-27.829, 17.25, 20.751], [-24.088, 19.744, 20.751], [-13.141, 16.696, 23.022], [-12.726, 12.539, 23.022], [-17.298, 18.358, 23.022], [-16.883, 14.201, 23.022], [-21.455, 20.021, 23.022], [-21.04, 15.864, 23.022], [-25.612, 21.684, 23.022], [-25.196, 17.527, 23.022], [-14.25, 14.478, 24.532], [-13.834, 10.322, 24.532], [-18.407, 16.141, 24.532], [-17.991, 11.984, 24.532], [-22.564, 17.804, 24.532], [-22.148, 13.647, 24.532], [-26.72, 19.467, 24.532], [-26.305, 15.31, 24.532]]}, "structure_relaxed_by_DFT": {"cell_angstrom": [[3.326, 6.651, 0.0], [-16.628, 6.651, 0.0], [0.0, 0.0, 30.032]], "elements": ["Zr", "Zr", "Zr", "Zr", "Zr", "Zr", "Zr", "Zr", "Zr", "Zr", "Zr", "Zr", "C", "C", "C", "C", "C", "C", "C", "C", "C", "C", "C", "C", "Zr", "Zr", "Zr", "Zr", "Zr", "Zr", "Zr", "Zr", "Zr", "Zr", "Zr", "Zr", "C", "C", "C", "C", "C", "C", "C", "C", "C", "C", "C", "C", "Zr", "Zr", "Zr", "Zr", "Zr", "Zr", "Zr", "Zr", "Zr", "Zr", "Zr", "Zr", "C", "C", "C", "C", "C", "C", "C", "C", "C", "C", "C", "C", "Zr", "Zr", "Zr", "Zr", "Zr", "Zr", "Zr", "Zr", "Zr", "Zr", "Zr", "Zr", "C", "C", "C", "C", "C", "C", "C", "C", "C", "C", "C", "C", "Sb", "Sb", "Sb", "Sb", "Sb", "Sb", "Sb", "Sb", "Sb", "Sb", "Sb", "Sb", "Sb", "Sb", "Sb", "Sb", "Sb", "Sb", "Sb", "Sb", "Sb", "Sb", "Sb", "Sb", "Sb", "Sb", "Sb", "Sb", "Sb", "Sb", "Sb", "Sb", "Sb", "Sb", "Sb", "Sb", "Sb", "Sb", "Sb", "Sb", "Sb", "Sb", "Sb", "Sb", "Sb", "Sb", "Sb", "Sb"], "positions_angstrom": [[-11.639, 8.314, 5.564], [-11.639, 11.639, 5.564], [-8.314, 8.314, 5.564], [-11.639, 4.988, 5.564], [-4.988, 4.988, 5.564], [-4.988, 8.314, 5.564], [-8.314, 4.988, 5.564], [-1.663, 4.988, 5.564], [-1.663, 8.314, 5.564], [-14.965, 8.314, 5.564], [1.663, 4.988, 5.564], [-1.663, 1.663, 5.564], [-13.302, 6.65, 5.5], [-13.302, 9.976, 5.5], [-9.976, 6.65, 5.5], [-9.976, 9.976, 5.5], [-6.651, 3.324, 5.5], [-6.651, 6.65, 5.5], [-6.651, 9.976, 5.5], [-3.325, 3.324, 5.5], [-3.325, 6.65, 5.5], [-13.302, 13.301, 5.5], [0.0, 3.324, 5.5], [0.0, 6.65, 5.5], [-13.302, 6.651, 7.834], [-13.302, 9.977, 7.834], [-9.977, 6.651, 7.834], [-9.977, 9.977, 7.834], [-6.651, 3.326, 7.834], [-6.651, 6.651, 7.834], [-6.651, 9.977, 7.834], [-3.326, 3.326, 7.834], [-3.326, 6.651, 7.834], [0.0, 0.0, 7.834], [0.0, 3.326, 7.834], [0.0, 6.651, 7.834], [-11.639, 8.314, 7.834], [-11.639, 11.639, 7.834], [-8.314, 8.314, 7.834], [-11.639, 4.988, 7.834], [-4.988, 4.988, 7.834], [-4.988, 8.314, 7.834], [-8.314, 4.988, 7.834], [-1.663, 4.988, 7.834], [-1.663, 8.314, 7.834], [-14.965, 8.314, 7.834], [1.663, 4.988, 7.834], [-1.663, 1.663, 7.834], [-11.62, 8.305, 10.165], [-11.626, 11.635, 10.166], [-8.307, 8.311, 10.169], [-11.619, 4.974, 10.161], [-4.99, 4.994, 10.168], [-4.987, 8.316, 10.172], [-8.31, 4.986, 10.172], [-1.674, 4.998, 10.171], [-1.676, 8.326, 10.164], [-14.96, 8.318, 10.173], [1.654, 4.988, 10.177], [-1.669, 1.668, 10.174], [-13.301, 6.65, 10.2], [-13.31, 9.974, 10.222], [-9.974, 6.646, 10.173], [-9.974, 9.97, 10.171], [-6.648, 3.33, 10.195], [-6.648, 6.65, 10.201], [-6.65, 9.973, 10.184], [-3.321, 3.332, 10.172], [-3.32, 6.658, 10.178], [0.002, 0.003, 10.212], [0.011, 3.329, 10.227], [0.008, 6.649, 10.202], [-13.246, 6.608, 12.434], [-13.233, 9.974, 12.465], [-9.966, 6.638, 12.476], [-9.958, 9.963, 12.468], [-6.649, 3.338, 12.482], [-6.648, 6.65, 12.47], [-6.642, 9.962, 12.483], [-3.334, 3.344, 12.465], [-3.33, 6.667, 12.48], [-13.286, 13.299, 12.462], [-0.056, 3.332, 12.491], [-0.04, 6.705, 12.459], [-11.635, 8.306, 12.477], [-11.634, 11.634, 12.465], [-8.324, 8.294, 12.491], [-11.647, 4.971, 12.486], [-4.963, 5.008, 12.486], [-4.98, 8.315, 12.497], [-8.325, 4.983, 12.497], [-1.653, 5.008, 12.499], [-1.648, 8.342, 12.49], [-14.973, 8.295, 12.573], [1.693, 4.968, 12.587], [-1.653, 1.675, 12.482], [-15.215, 12.039, 14.788], [-11.421, 14.847, 14.776], [-19.497, 13.873, 15.529], [-15.988, 16.352, 15.431], [-23.397, 15.696, 15.492], [-19.711, 18.066, 15.455], [-27.352, 17.173, 15.396], [-23.763, 19.808, 15.533], [-13.279, 16.553, 16.385], [-12.57, 12.512, 16.237], [-17.266, 18.347, 17.073], [-16.951, 14.043, 16.851], [-21.183, 20.08, 16.932], [-20.918, 15.902, 17.027], [-25.167, 21.778, 16.991], [-24.886, 17.626, 17.039], [-14.271, 14.48, 19.198], [-13.855, 10.323, 19.198], [-18.428, 16.142, 19.198], [-18.012, 11.986, 19.198], [-22.584, 17.805, 19.198], [-22.169, 13.648, 19.198], [-26.741, 19.468, 19.198], [-26.326, 15.311, 19.198], [-15.379, 12.263, 20.708], [-11.638, 14.757, 20.708], [-19.536, 13.925, 20.708], [-15.795, 16.42, 20.708], [-23.693, 15.588, 20.708], [-19.952, 18.082, 20.708], [-27.85, 17.251, 20.708], [-24.109, 19.745, 20.708], [-13.162, 16.697, 22.979], [-12.746, 12.54, 22.979], [-17.319, 18.359, 22.979], [-16.903, 14.202, 22.979], [-21.476, 20.022, 22.979], [-21.06, 15.865, 22.979], [-25.633, 21.685, 22.979], [-25.217, 17.528, 22.979], [-14.271, 14.48, 24.489], [-13.855, 10.323, 24.489], [-18.428, 16.142, 24.489], [-18.012, 11.986, 24.489], [-22.584, 17.805, 24.489], [-22.169, 13.648, 24.489], [-26.741, 19.468, 24.489], [-26.326, 15.311, 24.489]]}, "work_of_adhesion_is_capped": "The calculated work to part is larger than the metal's own work of cohesion, so the work of adhesion is the latter. The work to part is the interface's, and a margin of under about 0.1 J/m² doesn't settle which would break first.", "run_times": ["search of a film's placings with PET-MAD (144 atoms): 83 s on 16 vCPUs (AMD EPYC).", "r²SCAN+rVV10 relaxation of a slab, 5 runs (48 to 144 atoms): 46 to 1,004 s each on 16 vCPUs (AMD EPYC, Intel Xeon)."]}